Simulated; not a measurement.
{"formula": "PdAu2Zn6", "space_group": "C2/m", "property": "Mössbauer parameters", "of": {"nucleus": "197Au"}, "method": {"name": "r²SCAN", "program": "dft", "known_error": "Those of linear gold(I) were 11 to 38% too small, and those of square-planar gold(III) up to 1.9 mm/s off, most of all where the measured one is near zero."}, "notes": ["Spin–orbit coupling is left out, which can move the gradients at and beside Au. In our tests it moved some heavy elements' by next to nothing, and Bi's in Bi₂Se₃ by over half."], "values": {"sites": {"Au": {"isomer_shift_mm_per_s": null, "quadrupole_splitting_mm_per_s": -1.03, "Vzz_1e21_V_per_m2": -9.51, "asymmetry": 0.33, "Vzz_axis": "at 82° to its shortest bond (to Zn)"}}}, "structure": {"cell": {"a": 8.978, "b": 3.74, "c": 8.435, "beta": 110.86}, "sites": [["Pd", "2a", 0, 0, 0], ["Au", "4i", 0.3282, 0, 0.4232], ["Zn", "4i", -0.0024, 0, 0.6695], ["Zn", "4i", 0.3329, 0, 0.1037], ["Zn", "4i", 0.3404, 0, 0.7876]], "relaxed_in": "r²SCAN", "starting_structure": "a calculated one from the Alexandria database"}, "ground_state": {"method": "r²SCAN", "program": "dft", "energy_above_hull_meV_per_atom": 8, "magnetic_order": "none"}, "notes_on_the_results": {"notes": ["The parameters are for atoms at rest. Velocities are for the γ ray of 77.3 keV. The splitting has the sign of eQVzz, for the ground level's tabulated quadrupole moment Q of +547 mb (Stone, IAEA, INDC(NDS)-0833, 2021).", "At Au the isomer shift comes out as +1.92 mm/s.", "By Löwdin's projections in the DFT code, Au's d orbitals hold 9.77 electrons, and dxy + dx²−y² − (dxz + dyz)/2 − dz² is 0.00, with z along the axis of Vzz. These counts move charge from anions to cations, so they compare only between sites with like neighbours, and to about 0.03 electron. A positive imbalance makes Vzz more positive, but uneven p orbitals, which aren't counted, often outweigh it.", "The isomer shift is against a source in Pt, from the density at the nucleus by a straight line that is fitted to the measured shifts of 12 sites. It misses those by nearly a fifth of their range, so the shift isn't given as a value."]}, "run_times": {"this_property": ["r²SCAN single point with electric field gradients (9 atoms, 3,388 k-points): 31 s on 16 vCPUs (Intel Xeon).", "r²SCAN single point with electric field gradients on a coarser k-mesh as a check (9 atoms, 1,512 k-points): 49 s on 4 vCPUs (Intel Xeon).", "r²SCAN single point (9 atoms, 675 k-points): 18 s on 16 vCPUs (AMD EPYC).", "Together these used 16 vCPU-minutes."]}}